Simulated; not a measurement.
{"formula": "MoSe2", "space_group": "P-6m2", "property": "band gap", "method": {"name": "HSE06, without phonons or spin–orbit coupling, but for the values that name the coupling", "program": "dft", "known_error": "In our tests on 150 semiconductors to which it gave 1 to 4 eV, HSE06 missed the measured gap by 0.3 eV on average, and was up to about 1 eV too narrow in ionic ones."}, "notes": ["HSE06's band edges were sought on its k-mesh, at points where the ground state's bands lie at or near their edges, and where its own levels pointed to a narrower gap. So a place that symmetry doesn't fix is usually taken from those bands, and is only rough.", "Coordinates of k are in the reciprocal axes of the conventional cell."], "caution": "The crystal's structure or ground state is in some doubt; see the notes after the results.", "structure": {"cell": {"a": 3.302, "c": 7.165}, "sites": [["Mo", "1a", 0, 0, 0], ["Se", "2h", "1/3", "2/3", 0.2314]], "relaxed_in": "r²SCAN+rVV10", "starting_structure": "a calculated one from the Alexandria database"}, "values": {"band_gap_eV": 1.8, "gap_type": "indirect", "valence_top_at": "A", "conduction_bottom_at": "near k = (0.18, 0.18, 0)", "least_direct_gap_eV": 1.9, "least_direct_gap_at": "H", "band_gap_with_spin_orbit_eV": 1.77}, "measured": ["Measured on MoSe2 (P-6m2): optical gap 1.64 eV (film, 1 layer, 12 K, micro-photoluminescence).", "Measured on MoSe2 (P-6m2): optical gap 1.54 eV (film, 1 layer, room-temperature photoluminescence).", "Measured on MoSe2 (P-6m2): optical gap 1.56 eV (film, 1 layer, micro-photoluminescence peak).", "Measured on MoSe2 (P63/mmc): smallest direct gap 1.42 eV (bulk).", "Measured on MoSe2 (P63/mmc): smallest direct gap 1.57 eV (300 K, A exciton transition energy, exciton binding not added).", "Measured on MoSe2 (P63/mmc): smallest direct gap 1.47 eV (single crystal, optical absorption)."], "ground_state": {"method": "r²SCAN+rVV10", "program": "dft", "energy_above_hull_meV_per_atom": 26, "band_gap_eV": 1.34, "magnetic_order": "none"}, "notes_on_the_results": {"notes": ["The gap with spin–orbit coupling is HSE06's, less the 0.03 eV that the coupling takes from the gap in r²SCAN on this structure.", "The remaining notes are on the crystal's structure and ground state.", "The crystal lies 26 meV per atom above another structure of this formula, one from the Materials Project in space group R3m.", "Another structure of this formula, one from the Materials Project in space group P6_3/mmc, lies 20 meV per atom below the crystal."]}, "run_times": {"this_property": ["HSE06 single point with band energies (3 atoms, 256 k-points, bands at 3 k-points): 13 s on 16 vCPUs (AMD EPYC).", "r²SCAN single point, 2 runs (3 atoms): 6 s (196 k-points) and 8 s (726 k-points) on 4 vCPUs (AMD EPYC).", "r²SCAN single point with band energies, 2 runs (3 atoms, 196 k-points): 5 s (bands at 27 k-points) and 9 s (bands at 93 k-points) on 4 vCPUs (AMD EPYC).", "r²SCAN+SOC single point with band energies (3 atoms, 196 k-points, with a search for the band edges over many further k-points): 12 s on 4 vCPUs (AMD EPYC).", "Together these used 6.1 vCPU-minutes.", "Of these, the runs added for a study of the band edges with spin–orbit coupling (methods run: r²SCAN, r²SCAN+SOC) used 2.7 vCPU-minutes.", "A calculation may also rest on runs that weren't added for it."]}}